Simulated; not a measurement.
{"title": "Co-reactant's ligand exchange, on α-cristobalite SiO₂(101) with 4.9 single silanols per nm²: first Si₂Cl₆ binds at O–H and loses Cl as HCl; and in this step tBuOH replaces the grafted group's Cl with OtBu, releasing HCl", "sort": "co-reactant's ligand exchange", "process": "Steps of this sort occur in a co-reactant's half-cycle of atomic layer deposition. These molecules and this surface are one of many combinations that were calculated for comparison, and need not be a working process.", "equation": "O–Si(SiCl₃)Cl₂* + tBuOH → O–Si(SiCl₃)Cl(OtBu)* + HCl", "notation": "A star marks what is bound to the surface. The atoms before a grafted atom count the surface's hydrogens that its ligands have taken, and it may be bonded to more. SiCl₃ is trichlorosilyl.", "surface": "α-cristobalite SiO₂(101) with 4.9 single silanols per nm², carrying the product of O–H* + Si₂Cl₆ → O–Si(SiCl₃)Cl₂* + HCl. Its Si atom is bonded to one O of the face's own", "molecules": ["Si₂Cl₆, hexachlorodisilane (HCDS)", "tBuOH, tert-butanol", "HCl, hydrogen chloride"], "series": [{"series": "on α-cristobalite SiO₂(101) with 4.9 single silanols per nm²: first a precursor of Si binds at O–H and loses Cl as HCl; and in this step tBuOH replaces the grafted group's Cl with OtBu, releasing HCl", "what_changes": "the rest of the precursor", "here": "Si₂Cl₆"}, {"series": "on α-cristobalite SiO₂(101) with 4.9 single silanols per nm²: first Si₂Cl₆ binds at O–H and loses Cl as HCl; and in this step HY replaces the grafted group's Cl with Y, releasing HCl", "what_changes": "the molecule HY", "here": "tBuOH"}], "method": {"slab": "The slab was cut from the bulk crystal, with two sheets of tetrahedra. Its lowest layers are held at the bulk's places, and their cut bonds are capped with H. Its top was annealed with the learned potential PET-MAD-S 1.6, and r²SCAN+rVV10 then chose among several forms. The cell has r²SCAN+rVV10's own lattice constants. For this record DFT relaxed all but the 40 held atoms of the slab's 118 (Si₃₄H₁₅O₆₄Cl₅), in a periodic cell of 12.86 by 12.86 Å at 99° (1.63 nm²) that is 25 Å high. Any DFT that went into making the slab beforehand, as for its lattice constants, was done in our DFT code, another plane-wave PAW code.", "dft": "Plane-wave PAW DFT in VASP 6.6.1, with a cutoff of 500 eV, the Γ point alone, Gaussian smearing of 0.01 eV and a dipole correction. Each gas is one molecule in a box, at the same cutoff. The PAW datasets are VASP's C_GW_new, Cl_h, H_GW, O_GW_new and Si, whose projectors are applied in real space on slabs. Structures were converged on r²SCAN+rVV10's own forces, to 0.03 eV/Å unless a doubt says otherwise, by our optimiser, in which a learned potential only chooses the next point. Each energy is then a single point from a fresh start, with its total moment held at a whole number. Where a closed shell on a slab had orbitals that polarise easily, or a narrow gap, a start with opposed moments was tried too, and a triplet if that won, if the gap was narrow or, in r²SCAN+rVV10, if one atom had filled and empty levels close together. A molecule with a small gap was tried at other total moments. Other methods began from r²SCAN+rVV10's moments, and on a slab kept an open shell's total. The lowest state is given, and that search can miss a lower one. The values in HSE06-D3(BJ), rev-vdW-DF2 and RPBE are such single points on r²SCAN+rVV10's structures, and not those methods' own minima or saddles. RPBE has no dispersion term, so can put a state that dispersion binds, as it does a large adsorbed molecule, far too high. Short launches in RPBE start each run, seed its spins, and print the charges of r²SCAN+rVV10's orbitals, which they then hold still. Their energies and forces, of which VASP can warn, aren't used.", "search": "Paths were searched with the potential PET-MAD (PET-MAD-S 1.6, learned from r²SCAN without spin), with D3(BJ) added. From 5 choices of reacting atoms it relaxed 195 poses with the bonds half made, tried to climb from 32 of them to saddles, and drove the bonds from 20 other starts, and found 22 paths, repeats included. The choices were of these sorts: at the grafted Si, with the molecule's hydrogen going straight to the Cl; at the grafted Si, with the molecule's proton passed on by an OH bonded to one Si. A second learned potential made 162 further searches for saddles and relaxed 200 poses of the adsorbed gas. 6 of the lowest paths were then tried in DFT. The record gives one that runs downhill from the gas if there is one, and otherwise the lowest, preferring those without side reactions. Each saddle has a negative curvature in DFT, and was followed down on both sides. A lower path, or another reaction altogether, may exist. Any barrier between the gas and the path's start wasn't searched for in DFT.", "clusters": "A value “on a cluster” is the slab's in HSE06-D3(BJ), plus the named method's less HSE06-D3(BJ)'s on C4H18Cl2O3Si3, which is cut from each structure around the reacting atoms, with H on its 7 cut bonds. A gas is its own cluster. Those runs are PySCF's, all-electron and scalar-relativistic (X2C), with density fitting and no counterpoise correction. The functionals are in x2c-TZVPPall with added diffuse functions, and the VV10 and rVV10 terms are evaluated on densities that were converged without them. Whatever the cluster leaves out, such as most of a molecule's binding by dispersion, stays the hybrid's. As a test of the cut, the change from r²SCAN+rVV10 to HSE06-D3(BJ) in the barrier differs by 0.00 eV between cluster and slab, or 0% of that value. In six other cases, ωB97M-V's values on a cluster lay a mean 0.07 eV (6%) from its values on the whole slab in our DFT code, mostly binding more, and 0.19 eV (25%) for one adsorption.", "zero_point_terms": "They are harmonic, from the vibrations of 11 atoms at and around the reacting bonds, with all the others held. Each is for r²SCAN+rVV10's own states, and needn't suit a method whose value is between others. None is given for a value whose free molecule isn't wholly among those atoms. DFT's are from central differences of 0.03 Å, which soften the turning of an X–H, so that a free H₂'s or HF's reads up to about 200i cm⁻¹. "}, "known_errors": ["This sort of step missed our check against measurements. Against 4 measured apparent activation energies, of silanes with silica's OH and of water with Al–CH₃, with zero-point terms added, r²SCAN+rVV10 was off by 0.27 eV on average (31% of their mean size), and too low in 2. On the same structures the error was 0.26 eV (30%) in HSE06-D3(BJ), 0.28 eV (33%) in rev-vdW-DF2, 0.48 eV (56%) in RPBE. Of 5 differences over 0.3 eV between those cases, r²SCAN+rVV10 had the right sign in 3, and was off by 0.45 eV (55%) on average. One reference was measured in supercritical CO₂, and one is our slope through two measured rates. No barrier of a metal precursor, or on a nitride, was checked. As a rough test of energies, one molecule's ligand exchanges in r²SCAN+rVV10 released this share of a whole cycle's measured heat, which includes the film's condensation: 72% for Al₂O₃. These checks, and any counts of repeated searches, are from calculations in our DFT code, another code. On our DFT code's structures for 81 cases, VASP's barriers and energies differed from that code's by a mean 0.016 eV in r²SCAN+rVV10 (1.4% of their mean size), by 0.009 eV or less in HSE06-D3(BJ) and RPBE (under 1%), and by 0.031 eV in rev-vdW-DF2 (3%). In the 38 quickest of 64 cases that were repeated whole, r²SCAN+rVV10's values differed by a median 0.013 eV (1%). But three of those searches ended with another path or site, and had values up to fourfold, or 1.5 eV, apart.", "In 97 random steps of this kind, searched with one potential, a second search with twice the tries found a path more than 0.1 eV lower, or one with no barrier, in 16, where barriers averaged 0.9 eV. Three slower ones hadn't ended, and neither search can find a mechanism that wasn't among its routes.", "In our DFT code, a finer k-mesh moved barriers and reaction energies by under 0.01 eV on average (under 1%), and by 0.17 eV at most.", "Energies are electronic ones, extrapolated to no smearing, with no zero-point, thermal or entropy terms and no spin–orbit coupling. They hold for this slab and coverage, and the slab's size wasn't varied for this case."], "doubts": ["Some of these results are doubtful; see the notes after them."], "reacting_bonds": {"site_and_mechanism": "at the grafted Si, with the molecule's proton passed on by an OH bonded to one Si", "bonds_to_form": ["Si112–O123", "H133–O98", "H102–Cl118"], "bonds_to_break": ["O123–H133", "O98–H102", "Si112–Cl118"]}, "outcome": "Two saddles were found on the path.", "values": [{"quantity": "barrier", "definition": "The energy of saddle 1 less that of the adsorbed complex. It's the path's largest rise from a minimum to a later saddle. The path itself starts 0.57 eV above the latter, and no barrier between those two was calculated. In HSE06-D3(BJ) and ωB97M-V on a cluster, another of the path's saddles or minima gives a larger value, which is the one given.", "eV": {"r²SCAN+rVV10": 0.66, "HSE06-D3(BJ)": 0.72, "rev-vdW-DF2": 0.67, "RPBE": 0.85, "ωB97M-V on a cluster": 0.64}, "agreement": "The slab's 3 methods with dispersion span 0.06 eV, or 9% of r²SCAN+rVV10's value.", "zero_point_term_to_add_eV": {"r²SCAN+rVV10": -0.02}}, {"quantity": "saddle's energy from the gas", "definition": "The energy of saddle 1 less that of the reactants apart. It's negative where the saddle lies below the gas's level. In HSE06-D3(BJ) and ωB97M-V on a cluster, another of the path's saddles or minima gives a larger value, which is the one given.", "eV": {"r²SCAN+rVV10": -0.23, "HSE06-D3(BJ)": -0.13, "rev-vdW-DF2": -0.15, "RPBE": 0.9, "ωB97M-V on a cluster": -0.21}, "agreement": "The slab's 3 methods with dispersion agree on the sign, and span 0.10 eV, or 43% of r²SCAN+rVV10's value. RPBE, without dispersion, has the opposite sign to r²SCAN+rVV10."}, {"quantity": "reverse barrier", "definition": "The energy of saddle 1 less that of the path's end. It's the largest such rise on the way back from the path's end. In HSE06-D3(BJ) and ωB97M-V on a cluster, another of the path's saddles or minima gives a larger value, which is the one given.", "eV": {"r²SCAN+rVV10": 0.62, "HSE06-D3(BJ)": 0.64, "rev-vdW-DF2": 0.63, "RPBE": 0.83, "ωB97M-V on a cluster": 0.59}, "agreement": "The slab's 3 methods with dispersion span 0.02 eV, or 3% of r²SCAN+rVV10's value.", "zero_point_term_to_add_eV": {"r²SCAN+rVV10": 0.09}}, {"quantity": "largest rise", "definition": "Each method's own largest rise from one state to a later one, between the reactants and the products, among the states that it calculated. In r²SCAN+rVV10 it's from the adsorbed complex to saddle 1.", "eV": {"r²SCAN+rVV10": 0.66, "HSE06-D3(BJ)": 0.72, "rev-vdW-DF2": 0.67, "RPBE": 0.9, "ωB97M-V on a cluster": 0.64}, "agreement": "The slab's 3 methods with dispersion span 0.06 eV, or 9% of r²SCAN+rVV10's value.", "zero_point_term_to_add_eV": {"r²SCAN+rVV10": -0.02}}, {"quantity": "adsorption energy", "definition": "The energy of the adsorbed complex less that of the reactants apart. It's negative where the gas binds, before it reacts. Only places near the reacting sites were searched.", "eV": {"r²SCAN+rVV10": -0.88, "HSE06-D3(BJ)": -0.86, "rev-vdW-DF2": -0.82, "RPBE": 0.05, "ωB97M-V on a cluster": -0.86}, "agreement": "The slab's 3 methods with dispersion agree on the sign, and span 0.06 eV, or 7% of r²SCAN+rVV10's value. RPBE, without dispersion, has the opposite sign to r²SCAN+rVV10."}, {"quantity": "reaction energy", "definition": "The energy of the products apart less that of the reactants apart. It's negative where the step releases energy. The surface after was relaxed from this path's end, and may not be in its lowest form.", "eV": {"r²SCAN+rVV10": -0.36, "HSE06-D3(BJ)": -0.28, "rev-vdW-DF2": -0.31, "RPBE": 0.19, "ωB97M-V on a cluster": -0.36}, "agreement": "The slab's 3 methods with dispersion agree on the sign, and span 0.08 eV, or 22% of r²SCAN+rVV10's value. RPBE, without dispersion, has the opposite sign to r²SCAN+rVV10."}, {"quantity": "reaction energy before anything leaves", "definition": "The energy of the path's end less that of the reactants apart.", "eV": {"r²SCAN+rVV10": -0.85, "HSE06-D3(BJ)": -0.78, "rev-vdW-DF2": -0.78, "RPBE": 0.07, "ωB97M-V on a cluster": -0.8}, "agreement": "The slab's 3 methods with dispersion agree on the sign, and span 0.07 eV, or 8% of r²SCAN+rVV10's value. RPBE, without dispersion, has the opposite sign to r²SCAN+rVV10."}, {"quantity": "desorption energy of what leaves", "definition": "The energy of the products apart less that of the path's end. It includes the surface's relaxation afterwards, and no barrier to it was searched for.", "eV": {"r²SCAN+rVV10": 0.49, "HSE06-D3(BJ)": 0.5, "rev-vdW-DF2": 0.46, "RPBE": 0.12, "ωB97M-V on a cluster": 0.44}, "agreement": "The slab's 3 methods with dispersion agree on the sign, and span 0.04 eV, or 8% of r²SCAN+rVV10's value. RPBE, without dispersion, has the same sign as r²SCAN+rVV10.", "zero_point_term_to_add_eV": {"r²SCAN+rVV10": -0.06}}], "rate_constants": {"about": "log₁₀ of rates in s⁻¹ over one saddle at one site, by harmonic transition-state theory. Each takes its method's energies, and r²SCAN+rVV10's quantum vibrations of the atoms that the zero-point terms cover, with those under 50 cm⁻¹ raised to that. The spread is that of the methods with dispersion. It isn't the whole error, since tunnelling, other paths, anharmonic motion and the other atoms' entropy are left out. None is given where a barrier is too low for the theory, or from a molecule that the method binds by under 3kT. They haven't been checked against measurements, and aren't rates of growth or etching.", "tables": [{"of": "From the adsorbed complex over saddle 1. The molecule can desorb instead, so this doesn't rank gases by how readily they react. ", "rates": [{"celsius": 100, "log10_per_second": {"r²SCAN+rVV10": 3.5, "HSE06-D3(BJ)": 2.8, "rev-vdW-DF2": 3.4, "RPBE": null, "ωB97M-V on a cluster": 3.9}, "spread_in_decades": 1.1}, {"celsius": 200, "log10_per_second": {"r²SCAN+rVV10": 5.4, "HSE06-D3(BJ)": 4.8, "rev-vdW-DF2": 5.3, "RPBE": null, "ωB97M-V on a cluster": 5.7}, "spread_in_decades": 0.9}, {"celsius": 300, "log10_per_second": {"r²SCAN+rVV10": 6.6, "HSE06-D3(BJ)": 6.1, "rev-vdW-DF2": 6.5, "RPBE": null, "ωB97M-V on a cluster": 6.8}, "spread_in_decades": 0.7}, {"celsius": 400, "log10_per_second": {"r²SCAN+rVV10": 7.5, "HSE06-D3(BJ)": 7.1, "rev-vdW-DF2": 7.4, "RPBE": null, "ωB97M-V on a cluster": 7.7}, "spread_in_decades": 0.6}]}, {"of": "Backwards from the path's end over saddle 1. The molecule can desorb instead, so this doesn't rank gases by how readily they react. ", "rates": [{"celsius": 100, "log10_per_second": {"r²SCAN+rVV10": 2.3, "HSE06-D3(BJ)": 2.2, "rev-vdW-DF2": 2.2, "RPBE": null, "ωB97M-V on a cluster": 2.9}, "spread_in_decades": 0.7}, {"celsius": 200, "log10_per_second": {"r²SCAN+rVV10": 4.3, "HSE06-D3(BJ)": 4.2, "rev-vdW-DF2": 4.3, "RPBE": null, "ωB97M-V on a cluster": 4.8}, "spread_in_decades": 0.6}, {"celsius": 300, "log10_per_second": {"r²SCAN+rVV10": 5.7, "HSE06-D3(BJ)": 5.6, "rev-vdW-DF2": 5.6, "RPBE": null, "ωB97M-V on a cluster": 6.0}, "spread_in_decades": 0.4}, {"celsius": 400, "log10_per_second": {"r²SCAN+rVV10": 6.6, "HSE06-D3(BJ)": 6.5, "rev-vdW-DF2": 6.6, "RPBE": null, "ωB97M-V on a cluster": 6.9}, "spread_in_decades": 0.4}]}]}, "notes": ["Where two minima follow each other on the path, the saddle between them wasn't located. They can differ in conformation or in bonding.", "A separate search over sites and conformers found no product of this equation alone that lies more than 0.05 eV below this path's.", "HSE06-D3(BJ)'s exact exchange is on VASP's coarser grid (PRECFOCK = Fast). "], "states": {"about": "All of these are r²SCAN+rVV10's, unless a key names another method. An atom's number is its place in the cell, and a bonded neighbour is any atom within about 1.3 times the sum of the covalent radii, which at a saddle can be a mere contact. Energies count from the surface before the step, with any arriving gas far away. An imaginary wavenumber is from DFT's curvature along a direction that the optimiser's model gave, so its size is roughly a lower limit. Stiff vibrations are the harmonic ones above 1300 cm⁻¹, of the atoms around the reacting bonds alone. A slab's gap and edges are those of the whole thin slab at its k-points, surface states and underside included, so they aren't the material's own. Where a molecule has no bound empty level, its LUMO is a state of its box. The dipole is the whole cell's, and is positive where its positive end is on top. Bader's charges are from VASP's smooth valence density, in basins that critic2 found, and in tests lay up to 0.23 e from those of our DFT code (about 6% of Si's, and 10% of H's). Bader's charges are left out where their basins were doubtful, and on a slab with covalent bonds between like atoms, where their signs can mislead. Hirshfeld's are on another scale, and are usually several times smaller. ", "in_order": [{"state": "the surface before the step", "is": "a minimum", "lengths_Å": {"H102–Cl118": 2.85, "O98–H102": 0.96, "Si112–Cl118": 2.05}, "stiff_vibrations_per_cm": [3811], "bonded_neighbours_Å": {"O98": "H102 0.96, Si74 1.63", "H102": "O98 0.96", "Si112": "O105 1.61, Cl117 2.03, Cl118 2.05, Si114 2.34", "Cl118": "Si112 2.05"}, "hirshfeld_charges_e": {"O98": -0.29, "H102": 0.16, "Si112": 0.33, "Cl118": -0.08}, "gap_eV": {"r²SCAN+rVV10": 6.02, "HSE06-D3(BJ)": 6.8}, "band_edges_from_the_vacuum_eV": {"r²SCAN+rVV10": {"highest_filled": -7.78, "lowest_empty": -1.76}, "HSE06-D3(BJ)": {"highest_filled": -8.32, "lowest_empty": -1.52}}, "dipole_e_Å": -0.11}, {"state": "the arriving gas", "is": "a molecule of C₄H₁₀O", "lengths_Å": {"O123–H133": 0.96}, "stiff_vibrations_per_cm": [1325, 3769], "bonded_neighbours_Å": {"O123": "H133 0.96, C120 1.44", "H133": "O123 0.96"}, "bader_charges_e": {"O123": -1.18, "H133": 0.61}, "hirshfeld_charges_e": {"O123": -0.23, "H133": 0.15}, "homo_lumo_gap_eV": {"r²SCAN+rVV10": 6.19, "HSE06-D3(BJ)": 6.8}}, {"state": "the adsorbed complex", "is": "a minimum off the path, the lowest that was found with the gas whole, which may lie at another site", "energy_eV": -0.88, "lengths_Å": {"O123–H133": 0.97, "O123–H102": 1.77, "H133–O97": 1.93}, "stiff_vibrations_per_cm": [1360, 3334, 3603], "bonded_neighbours_Å": {"O97": "H101 0.97, Si73 1.63", "H102": "O98 0.99", "O123": "H133 0.97, C120 1.45", "H133": "O123 0.97"}, "bader_charges_e": {"O97": -1.49, "H102": 0.69, "O123": -1.22, "H133": 0.65, "sum over the atoms from the gas": 0.02}, "hirshfeld_charges_e": {"O97": -0.26, "H102": 0.11, "O123": -0.18, "H133": 0.12}, "gap_eV": {"r²SCAN+rVV10": 5.23, "HSE06-D3(BJ)": 6.33}, "dipole_e_Å": -0.02}, {"state": "the path's start", "is": "a minimum", "energy_eV": -0.31, "lengths_Å": {"Si112–O123": 3.11, "H133–O98": 2.02, "H102–Cl118": 3.04, "O123–H133": 0.97, "O98–H102": 0.96, "Si112–Cl118": 2.06}}, {"state": "saddle 1", "is": "a saddle", "energy_eV": -0.23, "lengths_Å": {"Si112–O123": 2.36, "H133–O98": 2.0, "H102–Cl118": 2.9, "O123–H133": 0.97, "O98–H102": 0.96, "Si112–Cl118": 2.09}, "angles_deg": {"H133–O123–Si112": 100, "Cl118–Si112–O123": 81, "O123–H133–O98": 169, "H102–O98–H133": 113, "O98–H102–Cl118": 109, "Si112–Cl118–H102": 101}, "stiff_vibrations_per_cm": [1398, 3593, 3777], "bonded_neighbours_Å": {"O98": "H102 0.96, Si74 1.63", "H102": "O98 0.96", "Si112": "O105 1.62, Cl117 2.04, Cl118 2.09, Si114 2.35", "Cl118": "Si112 2.09", "O123": "H133 0.97, C120 1.47", "H133": "O123 0.97"}, "bader_charges_e": {"O98": -1.48, "H102": 0.67, "Si112": 2.59, "Cl118": -0.74, "O123": -1.19, "H133": 0.65}, "hirshfeld_charges_e": {"O98": -0.26, "H102": 0.15, "Si112": 0.35, "Cl118": -0.06, "O123": -0.17, "H133": 0.12}, "gap_eV": {"r²SCAN+rVV10": 5.31, "HSE06-D3(BJ)": 6.03}, "dipole_e_Å": -0.19}, {"state": "intermediate 1", "is": "a minimum", "energy_eV": -0.27, "lengths_Å": {"Si112–O123": 1.96, "H133–O98": 1.91, "H102–Cl118": 2.71, "O123–H133": 0.98, "O98–H102": 0.97, "Si112–Cl118": 2.15}}, {"state": "intermediate 2", "is": "a minimum", "energy_eV": -0.28, "lengths_Å": {"Si112–O123": 1.93, "H133–O98": 1.85, "H102–Cl118": 2.75, "O123–H133": 0.98, "O98–H102": 0.97, "Si112–Cl118": 2.17}}, {"state": "saddle 2", "is": "a saddle", "energy_eV": -0.25, "lengths_Å": {"Si112–O123": 1.82, "H133–O98": 1.73, "H102–Cl118": 2.49, "O123–H133": 1.0, "O98–H102": 0.97, "Si112–Cl118": 2.34}, "angles_deg": {"H133–O123–Si112": 109, "Cl118–Si112–O123": 83, "O123–H133–O98": 172, "H102–O98–H133": 100, "O98–H102–Cl118": 123, "Si112–Cl118–H102": 95}, "stiff_vibrations_per_cm": [1439, 3130, 3712], "bonded_neighbours_Å": {"O98": "H102 0.97, Si74 1.64", "H102": "O98 0.97", "Si112": "O105 1.62, O123 1.82, Cl117 2.13, Cl118 2.34, Si114 2.36", "Cl118": "Si112 2.34", "O123": "H133 1.00, C120 1.54, Si112 1.82", "H133": "O123 1.00"}, "bader_charges_e": {"O98": -1.52, "H102": 0.71, "Si112": 2.46, "Cl118": -0.74, "O123": -1.3, "H133": 0.69}, "hirshfeld_charges_e": {"O98": -0.24, "H102": 0.14, "Si112": 0.36, "Cl118": -0.16, "O123": -0.11, "H133": 0.13}, "gap_eV": {"r²SCAN+rVV10": 4.52, "HSE06-D3(BJ)": 5.26}, "dipole_e_Å": 0.01}, {"state": "intermediate 3", "is": "a minimum", "energy_eV": -0.76, "lengths_Å": {"Si112–O123": 1.63, "H133–O98": 0.98, "H102–Cl118": 1.32, "O123–H133": 1.82, "O98–H102": 1.74, "Si112–Cl118": 5.63}}, {"state": "the path's end", "is": "a minimum", "energy_eV": -0.85, "lengths_Å": {"Si112–O123": 1.63, "H133–O98": 0.98, "H102–Cl118": 1.32, "O123–H133": 1.82, "O98–H102": 1.72, "Si112–Cl118": 5.66}, "stiff_vibrations_per_cm": [2367, 3409], "bonded_neighbours_Å": {"O98": "H133 0.98, Si74 1.64", "H102": "Cl118 1.32", "Si112": "O105 1.60, O123 1.63, Cl117 2.04, Si114 2.34", "Cl118": "H102 1.32", "O123": "C120 1.48, Si112 1.63", "H133": "O98 0.98"}, "bader_charges_e": {"O98": -1.46, "H102": 0.42, "Si112": 2.58, "Cl118": -0.44, "O123": -1.38, "H133": 0.66}, "hirshfeld_charges_e": {"O98": -0.26, "H102": 0.08, "Si112": 0.4, "Cl118": -0.08, "O123": -0.2, "H133": 0.12}, "gap_eV": {"r²SCAN+rVV10": 5.87, "HSE06-D3(BJ)": 6.73}, "dipole_e_Å": 0.25}, {"state": "the surface after the step", "is": "a minimum", "lengths_Å": {"Si112–O123": 1.63, "H133–O98": 0.98, "O123–H133": 1.8}, "stiff_vibrations_per_cm": [3487], "bonded_neighbours_Å": {"O98": "H133 0.98, Si74 1.62", "Si112": "O105 1.60, O123 1.63, Cl117 2.04, Si114 2.34", "O123": "C120 1.48, Si112 1.63", "H133": "O98 0.98"}, "hirshfeld_charges_e": {"O98": -0.3, "Si112": 0.4, "O123": -0.19, "H133": 0.11}, "gap_eV": {"r²SCAN+rVV10": 5.82, "HSE06-D3(BJ)": 6.68}, "band_edges_from_the_vacuum_eV": {"r²SCAN+rVV10": {"highest_filled": -7.29, "lowest_empty": -1.46}, "HSE06-D3(BJ)": {"highest_filled": -7.89, "lowest_empty": -1.21}}, "dipole_e_Å": 0.22}, {"state": "the leaving gas", "is": "a molecule of HCl", "lengths_Å": {"H102–Cl118": 1.28}, "stiff_vibrations_per_cm": [2970], "bonded_neighbours_Å": {"H102": "Cl118 1.28", "Cl118": "H102 1.28"}, "bader_charges_e": {"H102": 0.3, "Cl118": -0.3}, "hirshfeld_charges_e": {"H102": 0.11, "Cl118": -0.11}, "homo_lumo_gap_eV": {"r²SCAN+rVV10": 7.8, "HSE06-D3(BJ)": 8.31}}]}, "structures": {"about": "Positions in Å of the reacting groups and the atoms that hold them, with the vacuum along +z. The slab is periodic in its plane, so two bonded atoms may be printed a cell apart. The minima and saddles are r²SCAN+rVV10's.", "the path's start": "Si74 1.19 10.56 12.37; O98 1.31 11.10 13.90; H102 1.17 12.03 14.10; O105 4.92 11.76 14.32; Si112 4.90 12.27 15.85; Si114 5.89 14.35 16.20; Cl117 5.84 10.95 17.06; Cl118 2.98 12.71 16.45; C119 1.52 9.44 17.55; C120 2.49 8.72 16.61; C121 1.74 7.74 15.72; C122 3.58 8.02 17.39; O123 3.15 9.69 15.78; H124 1.00 8.72 18.20; H125 0.76 9.98 16.98; H126 2.05 10.15 18.18; H127 0.98 8.26 15.12; H128 2.45 7.26 15.03; H129 1.24 6.97 16.30; H130 4.30 7.57 16.70; H131 4.11 8.72 18.03; H132 3.16 7.23 18.02; H133 2.49 10.08 15.19", "saddle 1": "Si74 1.20 10.57 12.36; O98 1.41 11.10 13.89; H102 1.24 12.03 14.11; O105 4.86 11.69 14.29; Si112 4.70 12.05 15.87; Si114 5.71 14.15 16.21; Cl117 5.84 10.98 17.18; Cl118 2.81 12.74 16.44; C119 2.03 9.67 17.62; C120 2.87 9.00 16.54; C121 2.01 8.14 15.62; C122 3.98 8.16 17.15; O123 3.50 10.02 15.69; H124 1.58 8.90 18.26; H125 1.23 10.26 17.18; H126 2.65 10.32 18.24; H127 1.24 8.73 15.13; H128 2.64 7.67 14.86; H129 1.52 7.35 16.20; H130 4.63 7.77 16.37; H131 4.57 8.72 17.86; H132 3.53 7.31 17.68; H133 2.84 10.28 15.03", "saddle 2": "Si74 1.22 10.58 12.40; O98 1.49 11.02 13.95; H102 1.39 11.94 14.24; O105 4.79 11.58 14.12; Si112 4.62 11.62 15.73; Si114 5.83 13.50 16.49; Cl117 6.07 10.27 16.51; Cl118 2.74 12.96 16.07; C119 3.08 10.18 18.22; C120 2.77 9.47 16.92; C121 1.28 9.45 16.65; C122 3.38 8.09 16.83; O123 3.39 10.28 15.76; H124 2.63 9.60 19.03; H125 2.65 11.18 18.25; H126 4.15 10.24 18.41; H127 0.86 10.46 16.63; H128 1.05 8.95 15.70; H129 0.79 8.89 17.45; H130 3.21 7.66 15.84; H131 4.45 8.12 17.03; H132 2.90 7.45 17.58; H133 2.68 10.47 15.08", "the path's end": "Si74 1.19 10.61 12.41; O98 1.32 11.20 13.93; H102 0.02 11.85 14.86; O105 4.83 11.55 14.13; Si112 4.58 11.15 15.66; Si114 4.25 13.17 16.81; Cl117 6.26 10.24 16.38; Cl118 -0.97 12.21 15.65; C119 3.05 9.88 18.13; C120 2.74 9.31 16.76; C121 1.24 9.22 16.54; C122 3.39 7.95 16.55; O123 3.25 10.23 15.72; H124 2.64 9.23 18.91; H125 2.58 10.87 18.26; H126 4.12 9.97 18.30; H127 0.77 10.20 16.65; H128 1.01 8.83 15.54; H129 0.80 8.55 17.27; H130 3.20 7.58 15.55; H131 4.48 8.01 16.69; H132 2.99 7.24 17.28; H133 1.98 10.80 14.53"}, "notes_on_the_results": {"doubts": ["The path's start lies 0.57 eV above the adsorbed complex. No path up to it was converged, so a higher saddle may lie there. Or a much easier way may start from that complex."]}, "run_times": ["search for the lowest product with the learned potential PET-MAD and D3(BJ), 2 runs (120 to 133 atoms): 355 to 562 s each on 16 vCPUs (AMD EPYC, Intel Xeon).", "first guesses at the step's saddles with the learned potential PET-MAD and D3(BJ), 2 runs (120 to 133 atoms): 309 to 543 s each on 16 vCPUs (AMD EPYC).", "relaxations with a learned potential, and not DFT, 3 runs (118 to 133 atoms): 33 to 41 s each on one shared H100.", "checks of the proposed structures with the learned potential PET-MAD and D3(BJ), 3 runs (120 to 133 atoms): 36 to 284 s each on 8 vCPUs (AMD EPYC, Intel Xeon).", "search for the step's paths with the learned potential PET-MAD and D3(BJ) (133 atoms): 6,148 s on 16 vCPUs (AMD EPYC).", "searches for saddles and their ends with a learned potential, and not DFT, 3 runs (133 atoms): 25 to 229 s each on one shared H100.", "single points of a molecule or a capped cluster in HSE06-D3(BJ), ωB97M-V, r²SCAN+rVV10, in a triple-zeta basis, in PySCF, 3 runs (2 to 15 atoms): 8 to 94 s each on 8 vCPUs (AMD EPYC).", "single points of a molecule or a capped cluster in HSE06-D3(BJ), ωB97M-V, r²SCAN+rVV10, in a triple-zeta basis, in PySCF, 5 runs (28 to 30 atoms): 205 to 304 s each on 16 vCPUs (AMD EPYC)."]}